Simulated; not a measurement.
{"formula": "Al3O3(PO4)", "space_group": "R3m", "property": "effective masses", "method": {"name": "r²SCAN without spin–orbit coupling or phonons, as the bare bands' conductivity masses, averaged over each edge's carriers at 300 K", "program": "The DFT code and BoltzTraP2 26.3.1", "known_error": "We have no test on bands as narrow as its holes', whose masses depend strongly on the functional, and whose real carriers often hop as small polarons, while in our tests the electrons' masses of 12 semiconductors were 8% off HSE06's."}, "notes": ["A carrier's mass is the harmonic mean over directions.", "The distance to the next band is the least at one k-point, among the states within 0.1 eV of the edge.", "Coordinates of k are in the reciprocal axes of the conventional cell.", "The remaining notes are on the crystal's structure and ground state.", "The gap in r²SCAN is typically 20 to 30% too narrow, by our tests."], "values": {"electron_mass_mₑ": 0.44, "electron_density_of_states_mass_mₑ": 0.44, "effective_density_of_conduction_states_at_300_K_per_cm3": 7.3e+18, "conduction_bottom_at": "Γ", "distance_to_the_next_conduction_band_eV": 3.29, "hole_mass_mₑ": 3.0, "hole_masses_by_direction_mₑ": {"in the ab plane": 3.5, "along c": 2.3}, "hole_density_of_states_mass_mₑ": 6.7, "effective_density_of_valence_states_at_300_K_per_cm3": 4.3e+20, "valence_top_at": "zone-boundary point k = (0.5, 0, 0.5)", "distance_to_the_next_valence_band_eV": 0.08}, "structure": {"cell": {"a": 7.701, "c": 6.509}, "sites": [["Al", "9b", 0.1272, 0.8728, 0], ["P", "3a", 0, 0, 0.5832], ["O", "3a", 0, 0, 0.8266], ["O", "9b", 0.2063, 0.7937, 0.7723], ["O", "9b", 0.2245, 0.7755, 0.188]], "relaxed_in": "r²SCAN", "starting_structure": "a calculated one, made by putting other elements into a structure from the Materials Project or the Crystallography Open Database and relaxing it with the learned potential PET-OMat"}, "ground_state": {"method": "r²SCAN", "program": "dft", "energy_above_hull_meV_per_atom": 18, "magnetic_order": "none"}, "run_times": {"this_property": ["r²SCAN single point with band energies, 2 runs (11 atoms, 100 k-points): 12 s (bands at 72 k-points) and 33 s (bands at 171 k-points) on 4 vCPUs (AMD EPYC).", "r²SCAN single point with band energies, 3 runs (11 atoms, 100 k-points): from 11 s (bands at 288 k-points) to 15 s (bands at 320 k-points) on 16 vCPUs (AMD EPYC), summing to 39 s.", "BoltzTraP2, band interpolation and Boltzmann transport (11 atoms, 4 bands, 491 irreducible k-points): 8 s on 4 vCPUs (Intel Xeon).", "Together these used 14 vCPU-minutes."]}}